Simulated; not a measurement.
{"formula": "GaSb", "crystal": "GaSb", "space_group": "F-43m", "property": "how much a point defect lowers the lattice thermal conductivity", "of": {"defect": "B on Ga's site", "site": "4a (0, 0, 0)", "charge": 0, "unpaired_electrons": 0, "guest's_distance_from_that_site_in_r²SCAN_Å": 0.01, "masses_amu": {"B": 10.8, "Ga": 69.7}, "1e20_per_cm3_as_percent_of_the_atoms": 0.29}, "series": ["Defects on Ga's site in GaSb, at a charge of 0, as scatterers of heat", "B on Ga's site in GaSb, at each charge, as a scatterer of heat", "B on Ga's site in different crystals, at a charge of 0, as a scatterer of heat"], "method": {"programs": "VASP 6.6.1 for the forces, phono3py 4.13 for three-phonon scattering and the Boltzmann equation, FourPhonon 1.3 for four-phonon scattering, and our own scripts for the sum over the three lowest branches, isotope scattering (by Tamura's formula), relaxations, force constants and T-matrix", "steps": ["The defect's spin and starting structure were taken from a separate search of ours in VASP, among several structures. By that search's energies in r²SCAN+rVV10, set against HSE06's band edges, this is its stable charge for Fermi levels from 0 to 0.88 eV above the valence-band top, in a gap of 0.88 eV.", "It was relaxed in r²SCAN in supercells of 64 and 216 sites, and from r²SCAN's structure in HSE06 and in PBEsol in 64, each at that method's own lattice constants. Since one k-point can distort a defect in the small supercell, r²SCAN relaxed it there with 4 symmetric ones, and the force that one alone then leaves was taken out of the other two methods' relaxations. Its distances and stretching constants are given for the large supercell in r²SCAN, and for the small one in the other two.", "In each of those, force constants were calculated for the guest and its first neighbours, and for any far-moved or spin-bearing atoms and their neighbours, by moves of ±0.02 Å, with symmetry used for equivalent atoms. In r²SCAN's small supercell that was done for the nearest 17 atoms, out to about the second neighbours, and every method takes the outer ones' part from there. HSE06 and PBEsol take the change from the small supercell to the large one from r²SCAN. Further out, to about 12 Å, the change in the force constants comes from the defect's strain and the pure crystal's third-order constants.", "Each phonon's rate of scattering is the T-matrix's, which holds to all orders for one defect in an endless crystal (after Mingo and others, 2010). It's averaged over the defect's orientations, multiplied by the concentration, and added to the phonon's other rates. A rate that is given for a frequency is a weighted mean over the phonons within about 12% of it, each scaled to it as the fourth power (or within about 20% and as the square, for the pure crystal's). So near a sharp resonance it can be far from the rate at that very frequency. Mass and bonds interfere, so their separate parts don't add up to the whole. A resonance here is a frequency at which one scattering channel's phase shift rises through an odd multiple of π/2, where that channel scatters as strongly as it can. It may be sharp or very broad, and is counted only if the shift goes on by at least 0.1π before it falls back. The shifts are found with the crystal's spectrum smoothed over about 0.2% of its highest frequency, so a resonance that needs a sharper feature of that spectrum, such as a flat band's edge, isn't counted. In 200 tests on coarser grids of frequencies and wavevectors, 96% gave the same result within 3%. In the others the lowest resonance moved by up to 60%, or was found on only one grid.", "The pure crystal was relaxed in each method, at 0 K and with no thermal expansion. HSE06's was relaxed in r²SCAN with the hybrid's change in the forces and stress added, as found in a supercell of 64 atoms.", "Its harmonic force constants come from moving each atom by ±0.02 Å, in r²SCAN in a supercell of 216 atoms. HSE06's and PBEsol's are those, plus the method's own difference from r²SCAN in 64 atoms. Each supercell has one k-point, away from Γ, and a cutoff of 420 eV. The host's Ga has its d shell in the PAW core. The dipoles' long-range part has VASP's Born charges in PBEsol, and the electronic permittivity in r²SCAN from our DFT code. It's multiplied by 1.07 in HSE06 and 0.92 in PBEsol, as fitted to their distant force constants.", "Its third- and fourth-order constants were fitted to the forces in small, randomly shaken supercells, in r²SCAN and in PBEsol. HSE06 has no fit of its own. It takes r²SCAN's, with the third order multiplied by 1.07, the ratio of the two methods' cubic forces in one shaken supercell.", "The conductivity is the lattice's alone, with three-phonon, four-phonon and natural isotope scattering, and is a mean over directions unless one is named. Relaxation times were summed over a mesh of 29,791 wavevectors, except in the three lowest branches, which our own script summed over 6,000 distinct ones that crowd towards Γ. There the three- and four-phonon rates are interpolated, with the three-phonon ones near Γ calculated on meshes two and four times as fine. For longer waves than were calculated, both are taken to fall as the square of the frequency. What the full solution of the Boltzmann equation adds to the relaxation times' result was taken from a mesh of 9,261 wavevectors, and the tunnelling between branches was added."], "known_error": "This method missed our pass mark against measurements at 300 K. For 11 impurities that give few free carriers, r²SCAN's added thermal resistivity is typically off by a factor of 1.6, either way, where the mark was 1.5. The worst three are off by 2.5 to 3, and the conductivity itself typically by 22%. Of 21 pairs of their samples that differ clearly, 15 are in the right order. A twelfth impurity gave no result. The change in the force constants is cut off beyond the nearest atoms, in every method alike. Against r²SCAN's own forces for a frozen sound wave, on ten dopants, that put the bonds' part of the scattering off by about 10% in the middle of the acoustic band, and by a typical factor of 1.5 (2.7 at worst) at the lowest frequencies tested, either way. Against published calculations of 12 defects, r²SCAN's added resistivity is within 40% for nine. For three shallow dopants it's about two to four times smaller than theirs, which we haven't explained."}, "results": {"r²SCAN": {"mean_conductivity_at_300_K_W_per_m_K": {"pure": 36.0, "1e17 per cm³": 36.0, "1e18 per cm³": 35.8, "1e19 per cm³": 34.2, "1e20 per cm³": 25.9, "1e21 per cm³": 12.0}, "defects_per_cm3_that_lower_it_by": {"a tenth": 2.3e+19, "half": 3.5e+20}, "with_1e20_defects_per_cm3": {"fall_at_300_K_percent": 28, "added_thermal_resistivity_at_300_K_m_K_per_kW": 11, "conductivity_at_300_K_with_part_of_the_scattering_W_per_m_K": {"the change of mass alone": 31.2, "the change of the bonds alone": 27.8}, "other_conductivities_W_per_m_K": {"at 200 K": {"pure": 58.8, "with_defects": 37.2}, "at 400 K": {"pure": 25.2, "with_defects": 19.7}, "at 600 K": {"pure": 15.2, "with_defects": 12.9}, "with boundaries that limit free paths to 20 nm, at 300 K": {"pure": 4.6, "with_defects": 3.8}, "with boundaries that limit free paths to 100 nm, at 300 K": {"pure": 11.0, "with_defects": 8.09}, "with boundaries that limit free paths to 1000 nm, at 300 K": {"pure": 23.4, "with_defects": 16.4}}, "below_which_half_of_the_heat_is_carried_by_relaxation_times_at_300_K": {"frequency_THz": {"pure": 1.2}, "free_path_nm": {"pure": 530}}, "mean_scattering_rates_of_phonons_at_300_K_per_ns": {"0.5 THz": {"by_the_defects": 0.037, "by_their_mass_alone": 0.013, "by_their_bonds_alone": 0.023, "in_the_pure_crystal": 1.8}, "1 THz": {"by_the_defects": 0.87, "by_their_mass_alone": 0.26, "by_their_bonds_alone": 0.58, "in_the_pure_crystal": 2.5}, "1.5 THz": {"by_the_defects": 15, "by_their_mass_alone": 3.0, "by_their_bonds_alone": 12, "in_the_pure_crystal": 15}, "2 THz": {"by_the_defects": 59, "by_their_mass_alone": 16, "by_their_bonds_alone": 53, "in_the_pure_crystal": 44}, "3 THz": {"by_the_defects": 34, "by_their_mass_alone": 3.0, "by_their_bonds_alone": 5.1, "in_the_pure_crystal": 50}}}, "lowest_resonance": {"frequency_THz": 2.8}, "the_guest's_neighbours": [{"to": "4 Sb", "distance_Å": 2.37, "stretching_constant_eV_per_Å2": 4.2}], "Ga's_neighbours_in_the_pure_crystal": [{"to": "4 Sb", "distance_Å": 2.66, "stretching_constant_eV_per_Å2": 5.1}], "principal_stiffnesses_against_moving_that_atom_alone_eV_per_Å2": {"B": [8.2, 8.2, 8.2], "Ga in the pure crystal": [7.9, 7.9, 7.9]}}, "PBEsol": {"mean_conductivity_at_300_K_W_per_m_K": {"pure": 29.6, "1e17 per cm³": 29.6, "1e18 per cm³": 29.4, "1e19 per cm³": 28.0, "1e20 per cm³": 20.9, "1e21 per cm³": 10.1}, "defects_per_cm3_that_lower_it_by": {"a tenth": 2.1e+19, "half": 3.4e+20}, "with_1e20_defects_per_cm3": {"fall_at_300_K_percent": 29, "added_thermal_resistivity_at_300_K_m_K_per_kW": 14, "conductivity_at_300_K_with_part_of_the_scattering_W_per_m_K": {"the change of mass alone": 25.8, "the change of the bonds alone": 22.3}, "other_conductivities_W_per_m_K": {"at 200 K": {"pure": 49.8, "with_defects": 30.4}, "at 400 K": {"pure": 20.4, "with_defects": 15.7}, "at 600 K": {"pure": 11.8, "with_defects": 10.1}, "with boundaries that limit free paths to 20 nm, at 300 K": {"pure": 4.13, "with_defects": 3.39}, "with boundaries that limit free paths to 100 nm, at 300 K": {"pure": 9.46, "with_defects": 6.83}, "with boundaries that limit free paths to 1000 nm, at 300 K": {"pure": 19.6, "with_defects": 13.4}}, "below_which_half_of_the_heat_is_carried_by_relaxation_times_at_300_K": {"frequency_THz": {"pure": 1.2}, "free_path_nm": {"pure": 420}}, "mean_scattering_rates_of_phonons_at_300_K_per_ns": {"0.5 THz": {"by_the_defects": 0.053, "by_their_mass_alone": 0.016, "by_their_bonds_alone": 0.035, "in_the_pure_crystal": 1.9}, "1 THz": {"by_the_defects": 1.5, "by_their_mass_alone": 0.35, "by_their_bonds_alone": 1.1, "in_the_pure_crystal": 3.7}, "1.5 THz": {"by_the_defects": 24, "by_their_mass_alone": 5.0, "by_their_bonds_alone": 22, "in_the_pure_crystal": 24}, "2 THz": {"by_the_defects": 63, "by_their_mass_alone": 16, "by_their_bonds_alone": 54, "in_the_pure_crystal": 53}, "3 THz": {"by_the_defects": 7.4, "by_their_mass_alone": 2.6, "by_their_bonds_alone": 2.9, "in_the_pure_crystal": 98}}}, "lowest_resonance": {"frequency_THz": 2.6}, "the_guest's_neighbours": [{"to": "4 Sb", "distance_Å": 2.36, "stretching_constant_eV_per_Å2": 4.4}], "Ga's_neighbours_in_the_pure_crystal": [{"to": "4 Sb", "distance_Å": 2.65, "stretching_constant_eV_per_Å2": 5.1}], "principal_stiffnesses_against_moving_that_atom_alone_eV_per_Å2": {"B": [8.4, 8.4, 8.4], "Ga in the pure crystal": [7.7, 7.7, 7.7]}}}, "structure": {"host": {"cell_in_Å": {"r²SCAN": {"a": 6.136}, "PBEsol": {"a": 6.127}}, "sites_in_r²SCAN": [["Ga", "4a", 0.0, 0.0, 0.0], ["Sb", "4c", 0.25, 0.25, 0.25]], "starting_structure": "a calculated one from the Materials Project"}, "the_guest's_place_in_r²SCAN_as_fractions_of_the_cell": [0.001, 0.001, 0.999], "nearby_atoms_in_r²SCAN_in_Å_from_the_guest_with_x_along_a_and_y_in_the_plane_of_a_and_b": [["B", 0.0, 0.0, 0.0], ["Sb", 1.37, 1.37, 1.38], ["Sb", -1.38, 1.37, -1.37], ["Sb", 1.37, -1.38, -1.37], ["Sb", -1.37, -1.37, 1.37], ["Ga", 3.0, 3.0, 0.0], ["Ga", -3.01, -3.01, 0.0], ["Ga", -3.01, -0.01, -3.0], ["Ga", 0.0, 3.0, -3.0], ["Ga", 3.0, -0.01, 3.01], ["Ga", 0.0, -3.01, 3.01], ["Ga", 3.0, -3.01, 0.01], ["Ga", -0.02, -3.01, -3.0], ["Ga", 3.0, 0.0, -3.0], ["Ga", -3.01, 3.0, 0.01], ["Ga", -0.02, 3.0, 3.01], ["Ga", -3.01, 0.0, 3.01]]}, "notes": {"on all the methods": ["These values are for this defect alone, spread at random, with no clusters or precipitates. The higher concentrations may be far more than the crystal can dissolve.", "Spin–orbit coupling is left out.", "In r²SCAN, the added resistivity at 1e20 per cm³ changes by 1.2% without the finest mesh of wavevectors, by relaxation times, and by 2.1% if the second neighbours' own force constants come from the strain alone.", "The pure crystal's band gap closes, or nearly so, at Γ in PBEsol. The supercells' k-points avoid Γ, and have a gap.", "The pure crystal's own force constants and scattering rates were calculated once beforehand, in 258 core-hours, which the runs below leave out."]}, "run_times": ["r²SCAN relaxation in VASP, 2 runs (64 to 216 atoms): 784 to 879 s each on 32 vCPUs (AMD EPYC, Intel Xeon).", "r²SCAN relaxation in VASP (64 atoms): 72 s on 16 vCPUs (AMD EPYC).", "r²SCAN force constants in VASP (64 atoms): 650 s on 16 vCPUs (AMD EPYC).", "the change in the force constants, and the supercell's stability, 4 runs: 1 to 2 s each on 4 vCPUs (AMD EPYC, Intel Xeon).", "r²SCAN force constants in VASP, 2 runs (216 atoms): 1,369 to 1,541 s each on 32 vCPUs (AMD EPYC).", "the T-matrix, and the Boltzmann equation in phono3py, 3 runs: 304 to 474 s each on 16 vCPUs (AMD EPYC, Intel Xeon).", "the scattering's phase shifts, for any resonances, 3 runs: 84 to 96 s each on 16 vCPUs (AMD EPYC, Intel Xeon).", "HSE06 relaxation in VASP (64 atoms): 312 s on 16 vCPUs (AMD EPYC).", "HSE06 force constants in VASP (64 atoms): 1,197 s on 16 vCPUs (AMD EPYC).", "PBEsol relaxation in VASP (64 atoms): 110 s on 16 vCPUs (AMD EPYC).", "PBEsol force constants in VASP (64 atoms): 241 s on 16 vCPUs (AMD EPYC)."]}